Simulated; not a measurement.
{"formula": "YSnF7", "space_group": "P2_1", "property": "orbital make-up of the electronic states", "method": {"name": "r²SCAN, with Löwdin's projections of the states", "program": "our DFT code", "known_error": "In our tests on 61 crystals, our DFT code and VASP agreed within 0.05 eV on a centre and 1 point on a share nine times in ten, but another choice of orbitals often changes a share by 10 to 60% of itself, and typically moves a centre by 0.1 eV, or by 0.3 for an early metal's d and 0.7 for a metal's p."}, "notes": ["Our DFT code projects the states on free atoms' orbitals, made orthogonal by Löwdin's method, and our own script averages over energy, so counts and shares are approximate.", "A shell's centre is the mean energy of the middle 80% of its filled states, over all its element's atoms, and its marks are the means around their 10% and 90% points. Its count includes its share of the bonds, so a formally empty shell has one too.", "What a shell has below the lowest energy that is counted, as in the 2s bands of N, O and F, is left out, so its count can be short.", "Energies are from the valence-band top, and states are counted down to −12 eV, or −17 for Sn 5s. A shell may have gaps between its marks, so its centre is a mean and needn't be a level. Weight in a distant band can pull a mark far out, and the centre too.", "The shares of the highest filled and the lowest empty state are means over any states that are degenerate with them. Those within 0.3 eV can differ, since a flatter band nearby can outweigh that state.", "The rest of the states lies in shells that aren't named, such as most elements' outer s, or in no orbital, as between the atoms. Most metals' empty p shells aren't projected on, so their neighbours' counts and shares take in part of that weight.", "The d shell of Y is wide enough to take in part of the neighbours' states, so its weight in the filled states can be too high.", "These states are calculated without spin–orbit coupling, which would split Sn 5p.", "The remaining notes are on the crystal's structure and ground state.", "A real form can lie above another if it is made at high pressure or temperature. DFT can also misrank two forms, as r²SCAN puts rutile above anatase, and hcp Co above bcc.", "The gap of a halide in r²SCAN is typically 25 to 35% too narrow, by our tests."], "caution": "The crystal's structure or ground state is in some doubt; see the notes after the results.", "values": {"filled_shells": {"Y 4d": {"electrons_per_atom": 0.9, "centre_eV": -2.37, "lower_mark_eV": -3.8, "upper_mark_eV": -1.2}, "Sn 5s": {"electrons_per_atom": 0.5, "centre_eV": -5.79, "lower_mark_eV": -5.9, "upper_mark_eV": -5.7}, "Sn 5p": {"electrons_per_atom": 0.6, "centre_eV": -3.42, "lower_mark_eV": -3.8, "upper_mark_eV": -1.8}, "F 2p": {"electrons_per_atom": 5.6, "centre_eV": -1.65, "lower_mark_eV": -3.7, "upper_mark_eV": -0.5}}, "shares_within_0.3_eV_of_the_valence_band_top_percent": {"F 2p": 99, "Y 4d": 1}, "shares_within_0.3_eV_of_the_conduction_band_bottom_percent": {"Sn 5s": 47, "F 2p": 18, "Y 4d": 3, "the rest": 31}, "shares_of_the_highest_filled_state_percent": {"F 2p": 99}, "shares_of_the_lowest_empty_state_percent": {"Sn 5s": 45, "F 2p": 16, "Y 4d": 1, "the rest": 37}}, "structure": {"cell": {"a": 5.962, "b": 5.676, "c": 8.132, "beta": 102.7}, "sites": [["Y", "2a", 0.1565, 0, 0.1882], ["Sn", "2a", 0.3121, 0.0086, 0.7257], ["F", "2a", 0.0395, 0.7011, 0.0199], ["F", "2a", 0.0534, 0.7873, 0.7064], ["F", "2a", 0.1092, 0.2877, 0.7086], ["F", "2a", 0.2657, 0.0018, 0.4796], ["F", "2a", 0.3693, 0.0091, 0.9731], ["F", "2a", 0.4331, 0.7316, 0.2678], ["F", "2a", 0.4561, 0.2548, 0.2595]], "relaxed_in": "r²SCAN", "starting_structure": "a calculated one from the Alexandria database"}, "ground_state": {"method": "r²SCAN", "program": "our DFT code", "energy_above_hull_meV_per_atom": 8, "magnetic_order": "none"}, "notes_on_the_results": {"notes": ["The remaining notes are on the crystal's structure and ground state.", "The crystal lies 8 meV per atom above another structure of this formula, one from the Materials Project in space group P2_1/c."]}, "run_times": {"this_property": ["Our DFT code, r²SCAN single point with density of states (18 atoms, 100 k-points, 700-point k-mesh for the density of states): 86 s on 16 vCPUs (AMD EPYC)."]}}